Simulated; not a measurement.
{"formula": "Ca2Pd4InAs3", "space_group": "P-4m2", "property": "relaxed structure and formation energy", "method": {"name": "r²SCAN", "program": "dft", "known_error": "On compounds other than oxides and halides in our tests, it missed measured formation enthalpies by 0.06 eV per atom and volumes by 1.6% on average. Its competing phases and elements may have used any of our builds. Put on one zero, their energies agreed within 0.13 meV per atom in nine of ten, but about one magnetic run in fifty ended in another state."}, "notes": ["A learned potential took the relaxation's first steps, and DFT finished it. No distortion of lower symmetry was looked for, except any that an order of spins or orbitals brings, so the crystal may be unstable against one.", "The hull is built from a list of measured and predicted phases of these elements, in the same method. Most of those were relaxed by a learned potential and then loosely by DFT, which in a few left the potential's cell as it was.", "In our tests the cohesive energies of 22 transition metals missed by 0.4 eV per atom on average, and a compound carries its elements' errors in proportion.", "The states at the Fermi level are averaged over about 0.1 eV.", "A label such as Pd1 counts that element's sites, in the structure's order.", "Our list of phases has no other structure of this formula, so none was compared."], "structure": {"cell": {"a": 4.217, "c": 11.004}, "sites": [["Ca", "2g", 0, 0.5, 0.2326], ["Pd", "1a", 0, 0, 0], ["Pd", "1b", 0.5, 0.5, 0], ["Pd", "2g", 0, 0.5, 0.6486], ["In", "1c", 0.5, 0.5, 0.5], ["As", "1d", 0, 0, 0.5], ["As", "2g", 0, 0.5, 0.8694]], "relaxed_in": "r²SCAN", "before_relaxation": {"source": "a calculated one from the Alexandria database", "space_group": "P-4m2", "cell": {"a": 4.273, "c": 11}, "sites": [["Ca", "2g", 0, 0.5, 0.2315], ["Pd", "1a", 0, 0, 0], ["Pd", "1b", 0.5, 0.5, 0], ["Pd", "2g", 0, 0.5, 0.6491], ["In", "1c", 0.5, 0.5, 0.5], ["As", "1d", 0, 0, 0.5], ["As", "2g", 0, 0.5, 0.8707]]}}, "values": {"formation_energy_eV_per_atom": -0.772, "energy_above_hull_meV_per_atom": 80, "cohesive_energy_eV_per_atom": 3.93, "band_gap_eV": 0.0, "states_at_fermi_level_per_eV_per_atom": 0.49, "unenhanced_sommerfeld_coefficient_mJ_per_K2_per_mol_of_atoms": 1.16, "density_g_per_cm3": 7.18, "volume_Å3_per_atom": 19.57, "magnetic_order": "none", "dimensions_of_bonding": 3, "is_polar": false, "nearest_neighbours_Å": {"Pd–As": 2.43, "Pd–In": 2.67, "Ca–As": 3.19}, "neighbours": {"Ca": "6 As (4 at 3.19 and 2 at 3.62 Å), 8 Pd (4 at 3.26 and 4 at 3.32 Å) and 2 In at 3.62 Å [1 more As at 4.00 Å]", "Pd1 and Pd2": "4 As at 2.55 Å, 4 Pd at 2.98 Å and 4 Ca at 3.32 Å [PdAs₄ tetrahedron]", "Pd3": "3 As (1 at 2.43 and 2 at 2.67 Å) and 2 In at 2.67 Å [PdAs₃, flat, with angles of 104 and 128°]", "In": "4 Pd at 2.67 Å and 4 As at 2.98 Å", "As1": "4 Pd at 2.67 Å, 4 In at 2.98 Å and 4 Ca at 3.62 Å", "As2": "5 Pd (1 at 2.43 and 4 at 2.55 Å) and 4 Ca at 3.19 Å"}, "lowest_mixture_of_other_formulas": [{"formula": "Ca3Pd4As4", "space_group": "Pmmm", "share_of_atoms": 0.689, "formation_energy_eV_per_atom": -0.964, "structure_is_by_analogy": true}, {"formula": "Pd13In9", "space_group": "P-3m1", "share_of_atoms": 0.225, "formation_energy_eV_per_atom": -0.588, "structure_is_by_analogy": true}, {"formula": "PdAs2", "space_group": "Pa-3", "share_of_atoms": 0.05, "formation_energy_eV_per_atom": -0.345, "structure_is_from": "the Materials Project"}, {"formula": "Ca3In2As4", "space_group": "Pnnm", "share_of_atoms": 0.036, "formation_energy_eV_per_atom": -1.038, "structure_is_from": "the Materials Project"}], "energy_above_that_mixture_meV_per_atom": 80}, "notes_on_the_results": {"notes": ["Through its 6 As, Ca shares faces with 2 Ca, edges with 2 Ca, 9 Pd and 2 In, and corners with 8 Ca (Ca–As–Ca 131 to 139°), 10 Pd and 4 In. Through their 4 As, Pd1 and Pd2 each share edges with 4 Ca and 4 Pd, and corners with 8 Ca and 8 Pd (Pd–As–Pd 111 to 124°). Through its 3 As, Pd3 shares edges with 5 Ca and 2 In, and corners with 2 Ca, 10 Pd (Pd–As–Pd 104 to 124°) and 4 In. Through its 4 As, In shares edges with 4 Ca, 4 Pd and 4 In, and corners with 8 Ca, 8 Pd and 4 In (In–As–In 180°).", "The formation energy is relative to fcc Ca, fcc Pd (ferromagnetic in r²SCAN, unlike the real metal; the moments lower that metal by about 10 meV per Pd atom), tetragonal In and black As (not its usual form).", "No lower state came from starting with parallel or opposed spins."]}, "run_times": {"relaxation_and_ground_state": ["The learned potential PET-MAD, first guess at the structure, which DFT may not use (10 atoms): 16 s on 4 vCPUs (AMD EPYC).", "r²SCAN single point, 9 runs (10 atoms): from 12 s (196 k-points, light settings) to 33 s (196 k-points, spin-polarised, light settings) on 4 vCPUs (AMD EPYC), summing to 3.4 min.", "r²SCAN single point, 3 runs (20 atoms, spin-polarised, light settings): from 23 s (98 k-points) to 39 s (108 k-points) on 16 vCPUs (AMD EPYC), summing to 97 s.", "r²SCAN relaxation (10 atoms, 196 k-points, 5 steps): 30 s on 4 vCPUs (AMD EPYC).", "r²SCAN single point with band energies (10 atoms, 256 k-points, bands at 115 k-points): 17 s on 16 vCPUs (Intel Xeon).", "Together these used 47 vCPU-minutes."]}}